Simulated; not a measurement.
{"formula": "Mn3B4", "space_group": "Immm", "property": "relaxed structure and ground state", "method": {"name": "optB88-vdW", "program": "VASP 6.6.1", "in_general": "The crystal is relaxed with density functional theory in VASP, a plane-wave PAW code, using optB88-vdW, a nonlocal van der Waals functional, with spin. DFT starts from a learned potential's guess (PET-MAD or PET-OMat) where that lies near the starting structure, and from the starting structure too where the guess goes far. A few collinear magnetic orders are tried wherever a moment survives, and the relaxation keeps the starting symmetry unless such an order lowers it. All this is at 0 K, for perfectly ordered crystals, without zero-point energy, spin–orbit coupling or a Hubbard U. VASP gives the energies, forces and stresses, and our own optimiser moves the atoms and the cell, with the stress corrected for the finite cutoff.", "caveats": ["This functional's exchange is a GGA's, which makes a magnetic insulator's gap far too narrow, or closes it. In our test rev-vdW-DF2 gave NiCl₂ 1.0 eV, where HSE06 gave 4.2."]}, "notes": ["This functional's exchange is a GGA's, which makes a magnetic insulator's gap far too narrow, or closes it. In our test rev-vdW-DF2 gave NiCl₂ 1.0 eV, where HSE06 gave 4.2."], "structure": {"cell": {"a": 2.95, "b": 3, "c": 12.637}, "sites": [["Mn", "2a", 0, 0, 0], ["Mn", "4j", 0.5, 0, 0.1852], ["B", "4i", 0, 0, 0.4327], ["B", "4j", 0.5, 0, 0.3561]], "relaxed_in": "optB88-vdW", "starting_structure": "a measured one from the Crystallography Open Database", "before_relaxation": {"space_group": "Immm", "cell": {"a": 2.96, "b": 3.032, "c": 12.86}, "sites": [["Mn", "2a", 0, 0, 0], ["Mn", "4j", 0.5, 0, 0.186], ["B", "4i", 0, 0, 0.443], ["B", "4j", 0.5, 0, 0.371]]}}, "values": {"volume_Å3_per_atom": 7.99, "density_g_per_cm3": 6.18, "formation_energy_eV_per_atom": -0.376, "band_gap_eV": 0.0, "magnetic_order": "ferrimagnetic", "net_spin_moment_μB_per_formula_unit": 2.12, "largest_atomic_spin_moment_μB": 1.68}, "measured": ["Measured at an unlisted temperature: a = 2.960 Å, b = 3.032 Å and c = 12.860 Å (Acta Chemica Scandinavica, 1950; COD 1511484). The relaxed volume is 3.1% smaller. Only the cell is compared, since that entry's coordinates are uncertain."], "notes_on_the_results": {"notes": ["Relaxed Mn₃B₄: space group Immm, 7 atoms in the primitive cell, 7.99 Å³ per atom, 6.18 g/cm³", "Neighbours: Mn1 has 12 B (8 at 2.27 and 4 at 2.36 Å) and 8 Mn (4 at 2.77, 2 at 2.95 and 2 at 3.00 Å). Mn2 has 7 B (2 at 2.11, 1 at 2.16 and 4 at 2.17 Å) and 10 Mn at 2.67 to 3.00 Å. B1 has 3 B (1 at 1.70 and 2 at 1.76 Å) and 6 Mn (2 at 2.11 and 4 at 2.27 Å). B2 has 2 B at 1.76 Å (113° apart) and 7 Mn (1 at 2.16, 4 at 2.17 and 2 at 2.36 Å).", "DFT ends in this structure both from the starting structure and from a learned potential's guess.", "Formation energy: −0.376 eV per atom, from antiferromagnetic γ-Mn (space group I4/mmm, not its usual form) and α-rhombohedral B (space group R-3m).", "Magnetism: ferrimagnetic, with a net moment of 2.12 μB per formula unit (μ₀M = 0.443 T). Spins are parallel out to 2.67 Å, and opposed in all of the Mn1–Mn2 pairs at 2.77 Å and in none of the Mn1–Mn1 pairs at 2.95 Å. The moments within atomic spheres, whose radii are about 0.4 of each atom's shortest bond and so grow with it, are Mn1 −1.38, Mn2 1.68, B2 −0.04 μB.", "This is the lowest state found from 18 collinear starts. On the structure relaxed from parallel spins, rougher runs with fewer k-points give the states these energies in meV per Mn, by the share of pairs that are opposed: this order (none of Mn2–Mn2 at 2.65 Å and all of Mn1–Mn2 at 2.80 Å), −11.6; none of Mn2–Mn2 at 2.65 Å and half of Mn1–Mn2 at 2.80 Å, −2.6; parallel, 0; all of Mn2–Mn2 at 2.65 Å and all of Mn1–Mn2 at 2.80 Å, +70. With each relaxed and with the full k-points, this state lies 15.6 meV per Mn below parallel spins. The list leaves out further states, from +78 up.", "Band gap (optB88-vdW): none, so it is a metal. The density of states at the Fermi level, averaged over about 0.1 eV, is 0.38 per eV per atom. Its spin polarisation is 20%, in favour of the minority spin."]}, "run_times": {"this_calculation": ["VASP, optB88-vdW single point, 27 runs: from 31 s (7 atoms, 432 k-points, light settings) to 4.7 min (14 atoms, 400 k-points, spin-polarised) on 16 vCPUs, summing to 50 min.", "The learned potential PET-OMat, finite-difference Hessian to precondition DFT's relaxation, 8 runs: from 8 s to 14 s (both of those: 7 atoms) on 4 vCPUs (AMD EPYC), summing to 95 s.", "VASP, optB88-vdW relaxation, 8 runs: from 3.5 min (7 atoms, 384 k-points, 5 steps) to 15 min (14 atoms, 200 k-points, spin-polarised, 5 steps) on 16 vCPUs (AMD EPYC), summing to 49 min.", "VASP, optB88-vdW single point with band energies (7 atoms, 800 k-points, bands at 327 k-points, spin-polarised): 3.3 min on 16 vCPUs (AMD EPYC).", "Together these used 27 vCPU-hours."]}}